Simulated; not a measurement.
{"formula": "HgZnTe2", "space_group": "Pmn2_1", "property": "Seebeck coefficient against doping and temperature", "of": {"carriers": "holes"}, "method": {"name": "Boltzmann equation at a constant relaxation time, on HSE06's bands with spin–orbit coupling, as our own script fitted them to its levels and r²SCAN's", "program": "The DFT code and BoltzTraP2 26.3.1", "known_error": "In our tests on 16 doped crystals with gaps under 1 eV in r²SCAN, it missed 66 measured coefficients by 20 μV/K in the median, and nine in ten by under 70."}, "notes": ["BoltzTraP2 interpolated the bands from 131 k-points that symmetry leaves distinct, and misses further points near the edges by about 1 meV.", "Each mass is that of one parabolic band with as many holes and the same conductivity or Seebeck coefficient. Those are of the holes alone, and count the undoped crystal's own among them.", "The values without an axis are for grains of all orientations side by side.", "While one sign of carrier conducts, the coefficient depends on how the relaxation time changes with energy, and not on its length. The second set of values has scattering in proportion to the density of states, which in doped crystals missed measurements by more, nearly always falling short, and sometimes had the wrong sign.", "Doping only moves the Fermi level in the static crystal's bands, which is crude at 10²¹ per cm³. Phonon drag and polarons are left out, and whether the crystal can be so doped or so heated isn't calculated.", "The remaining notes are on the crystal's structure and ground state.", "The ground state's two gaps alone don't show whether spin–orbit coupling has inverted the bands.", "With spin–orbit coupling a gap in r²SCAN+rVV10 is usually too narrow, unless the bands are inverted, so it needn't be nearer the real one than the gap without."], "caution": "Some of these results are doubtful; see the notes after them.", "values": {"net_doping_per_cm3": [1e+18, 1e+19, 1e+20, 1e+21], "seebeck_coefficient_microvolt_per_K": {"300 K": [349, 176, 72, 27], "600 K": [481, 291, 143, 52], "900 K": [474, 368, 198, 74]}, "seebeck_coefficient_with_scattering_by_density_of_states_microvolt_per_K": {"300 K": [252, 89, 17, 17], "600 K": [373, 188, 58, 29], "900 K": [-114, 247, 103, 39]}, "seebeck_coefficient_by_axis_microvolt_per_K": {"a": {"300 K": [341, 165, 56, 28], "600 K": [459, 268, 121, 53], "900 K": [483, 344, 178, 76]}, "b": {"300 K": [352, 186, 86, 20], "600 K": [499, 309, 155, 41], "900 K": [450, 380, 203, 61]}, "c": {"300 K": [396, 224, 102, 30], "600 K": [541, 348, 181, 56], "900 K": [479, 417, 234, 80]}}, "conductivity_over_relaxation_time_1e18_per_ohm_m_s": {"300 K": [0.094, 0.8, 4.9, 35], "600 K": [0.062, 0.59, 4.6, 34], "900 K": [0.054, 0.49, 4.3, 33]}, "conductivity_over_relaxation_time_by_axis_1e18_per_ohm_m_s": {"a": {"300 K": [0.2, 1.7, 8.2, 45], "600 K": [0.12, 1.1, 7.4, 45], "900 K": [0.089, 0.82, 6.6, 44]}, "b": {"300 K": [0.052, 0.44, 3.3, 23], "600 K": [0.038, 0.37, 3.2, 23], "900 K": [0.037, 0.33, 3.0, 22]}, "c": {"300 K": [0.03, 0.3, 3.1, 36], "600 K": [0.031, 0.31, 3.3, 35], "900 K": [0.037, 0.33, 3.4, 34]}}, "undoped_seebeck_coefficient_microvolt_per_K": {"600 K": -434, "900 K": -307}, "undoped_seebeck_coefficient_with_scattering_by_density_of_states_microvolt_per_K": {"600 K": -612, "900 K": -410}, "undoped_seebeck_coefficient_by_axis_microvolt_per_K": {"a": {"600 K": -283, "900 K": -224}, "b": {"600 K": -516, "900 K": -359}, "c": {"600 K": -550, "900 K": -359}}, "undoped_conductivity_over_relaxation_time_1e18_per_ohm_m_s": {"600 K": 0.002, "900 K": 0.039}, "undoped_conductivity_over_relaxation_time_by_axis_1e18_per_ohm_m_s": {"a": {"600 K": 0.0024, "900 K": 0.045}, "b": {"600 K": 0.0018, "900 K": 0.035}, "c": {"600 K": 0.0018, "900 K": 0.037}}, "undoped_carriers_of_each_sign_per_cm3": {"600 K": 5200000000000000.0, "900 K": 1.2e+17}, "fermi_level_below_the_valence_band_top_eV": {"300 K": [-0.04, 0.03, 0.15, 0.46], "600 K": [-0.15, -0.03, 0.13, 0.46], "900 K": [-0.3, -0.12, 0.09, 0.45]}, "conductivity_mass_in_electron_masses": {"300 K": [0.3, 0.35, 0.58, 0.81], "600 K": [0.45, 0.48, 0.61, 0.83], "900 K": [0.56, 0.58, 0.65, 0.84]}, "seebeck_mass_in_electron_masses": {"300 K": [0.32, 0.36, 0.54, 0.89], "600 K": [0.45, 0.47, 0.61, 0.87], "900 K": [0.58, 0.59, 0.68, 0.85]}, "highest_power_factor_over_relaxation_time_1e10_W_per_m_K2_s": {"300 K": 3.4, "600 K": 11, "900 K": 22}, "doping_at_that_power_factor_per_cm3": {"300 K": 3e+20, "600 K": 4e+20, "900 K": 4e+20}, "seebeck_coefficient_at_that_power_factor_microvolt_per_K": {"300 K": 52, "600 K": 88, "900 K": 116}, "with_a_coefficient_of_at_least_100_microvolt_per_K": {"highest_power_factor_over_relaxation_time_1e10_W_per_m_K2_s": {"300 K": 2.6, "600 K": 11}, "doping_at_that_power_factor_per_cm3": {"300 K": 2e+19, "600 K": 3e+20}, "seebeck_coefficient_at_that_power_factor_microvolt_per_K": {"300 K": 129, "600 K": 100}}, "gap_of_these_bands_eV": 0.72}, "structure": {"cell": {"a": 4.429, "b": 7.731, "c": 7.295}, "sites": [["Hg", "2a", 0, 0.0959, 0], ["Zn", "2a", 0, 0.421, 0.4995], ["Te", "2a", 0, 0.0993, 0.6144], ["Te", "2a", 0, 0.4362, 0.1357]], "relaxed_in": "r²SCAN+rVV10", "starting_structure": "a calculated one from the Alexandria database"}, "ground_state": {"method": "r²SCAN+rVV10", "program": "dft", "energy_above_hull_meV_per_atom": 18, "magnetic_order": "none"}, "notes_on_the_results": {"notes": ["The bands are r²SCAN's, corrected by a fit to HSE06's own levels at 39 k-points. Near the edges the fit misses a point that is left out of it by about 2 meV, on average.", "The bands have a gap of 0.72 eV, against a gap of 0.32 eV in r²SCAN with spin–orbit coupling. HSE06 was made self-consistent on a thin k-mesh, which can widen a narrow gap by about 0.05 eV.", "Within 0.3 eV of their top, the valence bands have maxima at Γ (one valley) and at Γ (one valley, 0.19 eV lower).", "The undoped crystal's own electrons and holes change the coefficient by 10 μV/K or more up to 10¹⁸ per cm³ at 900 K, and the second set's often at heavier doping and lower temperature too. Those values hang on the gap, and on giving electrons and holes the same relaxation time.", "The undoped values hang on the gap, and the coefficient above all on the assumption that electrons and holes have the same relaxation time. At 600 K they hold only for a perfect crystal, since a real one's defects can outnumber so few carriers. At 300 K the gap is too wide for the sums to give them.", "The highest power factor is sought among the dopings of 10¹⁷ to 10²¹ per cm³ that give the coefficient the carriers' own sign, and leave the Fermi level within 0.5 eV of the gap. At 300 and 600 K its coefficient is under 100 μV/K in size, so the carriers' own conduction of heat would leave a poor thermoelectric.", "The remaining notes are on the crystal's structure and ground state.", "Another structure of this formula, one built by analogy in space group I-42d, lies 16 meV per atom below the crystal.", "In r²SCAN+rVV10, a gap as narrow as this crystal's is often half the real one, or less."]}, "run_times": {"this_property": ["r²SCAN single point, 2 runs (8 atoms): 15 s (160 k-points) and 17 s (54 k-points) on 4 vCPUs (AMD EPYC).", "r²SCAN single point with band energies (8 atoms, 90 k-points, bands at 120 k-points): 13 s on 16 vCPUs (AMD EPYC).", "r²SCAN single point with band energies (8 atoms, 90 k-points, bands at 4 k-points): 22 s on 4 vCPUs (AMD EPYC).", "r²SCAN+SOC single point with band energies, 6 runs (8 atoms, 72 k-points): from 21 s (bands at 10 k-points) to 38 s (bands at 25 k-points) on 16 vCPUs (Intel Xeon), summing to 2.9 min.", "Gaussian-process model of a hybrid's correction to the bands, 3 runs: 1 s each on 4 vCPUs (AMD EPYC), summing to 3 s.", "HSE06+SOC single point with band energies, 2 runs (8 atoms, 16 k-points, light settings): 3.6 min (bands at 12 k-points) and 5.5 min (bands at 18 k-points) on 16 vCPUs (Intel Xeon).", "BoltzTraP2, band interpolation and Boltzmann transport (8 atoms, 12 bands, 131 irreducible k-points): 9 s on 4 vCPUs (AMD EPYC).", "BoltzTraP2, band interpolation and search for valleys (8 atoms, 12 bands, 131 irreducible k-points): 6 s on 4 vCPUs (AMD EPYC).", "Together these used 3.3 vCPU-hours."]}}